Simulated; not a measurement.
{"formula": "NiBi", "space_group": "Cmcm", "property": "pair of antisites", "of": {"defect": "Bi and Ni on each other's sites", "charge": 0}, "method": {"name": "r²SCAN supercell, relaxed in a fixed cell", "program": "dft", "known_error": "It wasn't checked against measurement; in our tests larger cells changed it by up to 0.52 eV, and may change it by more where the two atoms aren't neighbours or leave their sites."}, "notes": ["Two nearby atoms of unlike elements, from among Bi and Ni, were exchanged in a supercell of 48 atoms that repeats every 10.0 Å, and all atoms were relaxed in the fixed cell.", "The values leave out spin–orbit coupling."], "caution": "The crystal's structure or ground state is in some doubt; see the notes after the results.", "structure": {"cell": {"a": 3.721, "b": 10, "c": 4.016}, "sites": [["Ni", "4c", 0, 0.0758, 0.25], ["Bi", "4c", 0, 0.3611, 0.25]], "relaxed_in": "r²SCAN", "starting_structure": "a calculated one from the Materials Cloud three-dimensional crystals database, as copied in the data set Massive Atomic Diversity"}, "values": {"energy_to_exchange_two_nearby_atoms_eV": 2.44}, "ground_state": {"method": "r²SCAN", "program": "dft", "energy_above_hull_meV_per_atom": 139, "magnetic_order": "none"}, "notes_on_the_results": {"notes": ["The cheapest pair that stays exchanged is Bi–Ni (4.92 Å), whose exchange takes 2.44 eV.", "The mean distance to the atoms that were nearest to each site goes from 2.82 to 2.65 Å with Ni on Bi's site (7 Ni, which end at 2.40 to 2.87 Å) and from 2.71 to 3.04 Å with Bi on Ni's site (2 Ni and 4 Bi, which end at 2.58 to 3.42 Å). Those atoms are each site's nearest before the swap, and needn't be so afterwards. The distances that shorten by 0.4 Å or more, to under 3.6 Å, are 1 Ni–Ni from 2.81 to 2.40 Å, 1 Ni–Ni from 3.72 to 2.56 Å, 2 Bi–Ni from 3.48 to 2.86 Å and 1 Bi–Bi from 3.72 to 3.31 Å. One Ni atom moves by 1.0 Å.", "A learned potential (PET-OMat) gave DFT its first guesses, and found no other low minimum by pushing the atoms around this pair, leaving aside any in which it goes back. Also relaxed: Bi–Ni (4.81 Å), 0.24 eV higher; Bi–Ni (4.69 Å), 0.54 eV higher. That comparison is only on the relaxation's coarser k-points. Bi–Ni (2.84 Å), Bi–Ni (2.81 Å) and Bi–Ni (2.85 Å) don't count, since on relaxing one of the two atoms goes back to its own site. But the exchange of Bi–Ni (2.84 Å) then leaves another defect, with an atom of Ni 2.5 Å from the nearest Ni site. That takes only about 0.4 eV, on the relaxation's k-points and with no further check, so the crystal may disorder more easily than its swap suggests.", "The remaining notes are on the crystal's structure and ground state.", "Another structure of this formula, one from the Materials Project in space group P6_3/mmc, lies 115 meV per atom below the crystal."]}, "run_times": {"this_property": ["The learned potential PET-OMat, relaxations of a supercell with an antisite pair, 2 runs (48 atoms, 3 defect positions): 39 s each on 16 vCPUs.", "r²SCAN relaxation in a fixed cell, 8 runs (48 atoms, 3×3×3 k-mesh): from 63 s (9 steps) to 10 min (18 steps) on 16 vCPUs, summing to 26 min.", "r²SCAN single point, 12 runs (48 atoms): from 55 s to 6.5 min (both of those: 3×3×3 k-mesh, spin-polarised) on 16 vCPUs, summing to 36 min.", "r²SCAN single point, 2 runs (4 atoms): 7 s (324 k-points) and 30 s (2,304 k-points) on 4 vCPUs (Intel Xeon).", "Together these used 17 vCPU-hours.", "Its runs, timed or not, include those on the perfect crystal."]}}